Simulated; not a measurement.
{"formula": "Er2Au2Sn", "space_group": "P4_2/mnm", "property": "band gap", "method": {"name": "HSE06, without phonons or spin–orbit coupling", "program": "our DFT code", "known_error": "In our tests HSE06 closed several narrow gaps, of up to 0.3 eV, and an optical one of 0.75 eV. A zero can also be false where the real crystal has a lower symmetry."}, "notes": ["The remaining notes are on the crystal's structure and ground state.", "Er is calculated as trivalent, with its 4f electrons held in the core, so their moment and levels are left out. Its PAW file is pslibrary's, regenerated with an added f projector that was set by agreement with VASP.", "The ground state's values with spin–orbit coupling are our DFT code's without it, plus the changes that VASP finds in r²SCAN, since our DFT code can't add it with our PAW files that hold 4f electrons in the core."], "values": {"band_gap_eV": 0.0}, "structure": {"cell": {"a": 7.799, "c": 7.412}, "sites": [["Er", "4f", 0.1578, 0.1578, 0], ["Er", "4g", 0.3177, 0.6823, 0], ["Au", "8j", 0.3719, 0.3719, 0.2237], ["Sn", "4d", 0, 0.5, 0.25]], "relaxed_in": "r²SCAN", "starting_structure": "a measured one from the Crystallography Open Database"}, "ground_state": {"method": "r²SCAN", "program": "our DFT code", "energy_above_hull_meV_per_atom": 38, "band_gap_eV": 0.0, "band_gap_with_spin_orbit_eV": 0.0, "magnetic_order_without_4f_moments": "none"}, "run_times": {"this_property": ["Our DFT code, HSE06 single point with band energies (20 atoms, 36 k-points, bands at 6 k-points): 9.3 min on 16 vCPUs (AMD EPYC)."]}}